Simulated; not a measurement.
{"formula": "Hf2TiCo2Si3", "space_group": "Cmcm", "property": "altermagnetism and spin splitting", "method": {"name": "r²SCAN", "program": "dft", "known_error": "Its classing of a given order agreed with a second analysis for all 137 antiferromagnets in our tests, so it is as sure as the calculated order and structure."}, "notes": ["The values leave out spin–orbit coupling.", "The remaining notes are on the crystal's structure and ground state.", "r²SCAN puts the magnetic metals Cr, Fe and Co too low in energy beside many of their compounds, so one that has been made can seem unstable, most of all where that element is among its competing phases.", "r²SCAN can give a metal moments that are too large, or that the real one lacks, and can choose the wrong order."], "caution": "The crystal's structure or ground state is in some doubt; see the notes after the results.", "values": {"is_altermagnet": false, "largest_spin_moment_within_a_sphere_μB": 0.71, "best_other_order_less_best_altermagnet_meV_per_magnetic_atom": -26}, "structure": {"cell": {"a": 3.834, "b": 9.699, "c": 12.536}, "sites": [["Hf", "8f", 0, 0.0771, 0.1179], ["Ti", "4c", 0, 0.3681, 0.25], ["Co", "8f", 0, 0.2185, 0.581], ["Si", "4c", 0, 0.6745, 0.25], ["Si", "8f", 0, 0.389, 0.0454]], "relaxed_in": "r²SCAN", "starting_structure": "a calculated one, made by putting other elements into a structure from the Materials Project or the Crystallography Open Database and relaxing it with the learned potential PET-OMat"}, "ground_state": {"method": "r²SCAN", "program": "dft", "energy_above_hull_meV_per_atom": 23, "magnetic_order": "antiferromagnetic", "kind_of_order_is_decided_in_this_method": false}, "notes_on_the_results": {"notes": ["In the calculated order, spins are parallel out to 4.24 Å, and opposed in all of the Co–Co pairs at 4.70 Å and in all at 5.21 Å. The real crystal's pattern can be another.", "It isn't an altermagnet, since a translation takes one spin's atoms to the other's, which makes the two spins' bands the same at every k-point. Of the orders that were searched, the best altermagnet lies 26 meV per Co higher. That compares the best order of each sort on the structure and k-points of the search's rougher runs, and so leaves out what each gains by relaxing.", "The remaining notes are on the crystal's structure and ground state.", "The magnetic order is undecided, since the lowest states are too close to rank with confidence."]}}